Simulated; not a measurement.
{"formula": "CoPt2Cu", "space_group": "Pmmm", "property": "magnetocrystalline anisotropy and orbital moments", "method": {"name": "r²SCAN with spin–orbit coupling, in the projected form, by second variation, summed by tetrahedra", "program": "dft", "known_error": "On 20 ferromagnetic metals in our tests, given their measured structures and orders, it had the measured easy direction for 16 and the anisotropy constant within a factor of two for 10, but another order can reverse its sign. r²SCAN has no unique form for spins that can tilt. On 60 random magnets with small cells, in the DFT code but with smearing, older PAW data and coarser k-meshes, the spin–orbit part in its multicollinear form, which we trust less, differed from the projected form's by a median of 21%, and had the other sign for 6. In the projected form, second variation came within 10% of self-consistent runs for 56 of the 58 of those that had both."}, "notes": ["The anisotropy field is 2K/M, the magnetic hardness is √(K/μ₀M²), and the bound on the energy product is for a coercivity as large as that field.", "With so heavy an element, second variation can be a third off a self-consistent result.", "The anisotropy is for 0 K, and includes the dipolar energy. We haven't tested the orbital moments against measurements.", "The remaining notes are on the crystal's structure and ground state.", "r²SCAN can give a metal moments that are too large, or that the real one lacks, and can choose the wrong order."], "structure": {"cell": {"a": 2.719, "b": 3.617, "c": 5.472}, "sites": [["Co", "1a", 0, 0, 0], ["Pt", "2t", 0.5, 0.5, 0.2492], ["Cu", "1c", 0, 0, 0.5]], "relaxed_in": "r²SCAN", "starting_structure": "a calculated one from the Alexandria database"}, "values": {"anisotropy_constant_MJ_per_m3": 2.72, "anisotropy_energy_meV_per_magnetic_atom": 0.91, "easy_axis": "b", "hard_axis": "c", "direction_is_clear_of_the_k_point_error": true, "anisotropy_field_T": 12, "magnetic_hardness_parameter": 3.14, "bound_on_the_energy_product_kJ_per_m3": 69, "spin_magnetisation_T": 0.59, "orbital_moments_μB": {"spins along b": {"Co": 0.076, "Pt": 0.049, "Cu": 0.0}, "spins along a": {"Co": 0.045, "Pt": 0.06, "Cu": -0.006}}}, "ground_state": {"method": "r²SCAN", "program": "dft", "energy_above_hull_meV_per_atom": 0, "magnetic_order": "ferromagnetic"}, "notes_on_the_results": {"notes": ["Spin–orbit coupling is added to the collinear state by second variation. In r²SCAN the spin moments within atomic spheres are Co 2.26, Pt 0.26, Cu 0.06 μB.", "The easiest direction is b. Spins along a cost 0.91 meV per magnetic atom more, and along c, the hardest, 1.11. The barrier between the first two is K = 2.72 MJ/m³, to within about 0.22 from the k-points and how they are summed.", "In meV per magnetic atom, the energy along a less that along b is made of +0.98 from spin–orbit coupling in second variation with smearing, −0.05 from removing the smearing and −0.02 from the dipolar fields between the atoms (without a sample's shape). Half the change in each element's spin–orbit energy is Co +0.00, Pt +0.97, Cu +0.05. That splits what two elements cause together equally between them, and would add up to the first part if second order were exact.", "Orbital moments are means over a site's atoms, projected on orthogonalised (Löwdin) atomic orbitals, in second variation, and positive where parallel to the atom's spin.", "The dipolar part is summed over the spin density of the run without spin–orbit coupling. It leaves out each atom's field on itself, taking an atom to be all the points that lie nearest to it.", "In its projected form, r²SCAN sees the spin density only along the direction that is being tested, so a tilt of the spins away from that direction has no exchange field.", "The finest k-mesh has 24,192 points. The directions' energies are summed on it by tetrahedra, which have no smearing but converge more slowly with the k-mesh. The density, the spin and orbital moments and the elements' shares have a Gaussian smearing of 0.1 eV. The PAW data and the cutoff, of 627 eV, are the defaults of the DFT code."]}, "run_times": {"this_property": ["r²SCAN single point (4 atoms, 896 k-points, spin-polarised): 24 s on 4 vCPUs (Intel Xeon).", "NumPy and SciPy, dipolar sum over the spin density: 2 s on 4 vCPUs (Intel Xeon).", "r²SCAN single point with force-theorem magnetic anisotropy, continued from the converged state, 2 runs (4 atoms, 896 k-points, spin-polarised): 2.5 min (7,168-point k-mesh for the non-self-consistent bands) and 5.4 min (24,192-point k-mesh for the non-self-consistent bands) on 4 vCPUs (Intel Xeon).", "Together these used 33 vCPU-minutes."]}}